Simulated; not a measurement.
{"formula": "CsNaHgCl4", "space_group": "P2_1/m", "property": "orbital make-up of the electronic states", "method": {"name": "r²SCAN+rVV10, with Löwdin's projections of the states", "program": "our DFT code", "known_error": "In our tests on 61 crystals, our DFT code and VASP agreed within 0.05 eV on a centre and 1 point on a share nine times in ten, but another choice of orbitals often changes a share by 10 to 60% of itself, and typically moves a centre by 0.1 eV, or by 0.3 for an early metal's d and 0.7 for a metal's p."}, "notes": ["Our DFT code projects the states on free atoms' orbitals, made orthogonal by Löwdin's method, and our own script averages over energy, so counts and shares are approximate.", "A shell's centre is the mean energy of the middle 80% of its filled states, over all its element's atoms, and its marks are the means around their 10% and 90% points. Its count includes its share of the bonds, so a formally empty shell has one too.", "Energies are from the valence-band top, and states are counted down to −17 eV. A shell may have gaps between its marks, so its centre is a mean and needn't be a level. Weight in a distant band can pull a mark far out, and the centre too.", "The shares of the highest filled and the lowest empty state are means over any states that are degenerate with them. Those within 0.3 eV can differ, since a flatter band nearby can outweigh that state.", "The empty d shell of Cs isn't projected on, so the other atoms' shares take in part of that weight.", "These states are calculated without spin–orbit coupling, which would split Cs 5p and Hg 5d.", "The remaining notes are on the crystal's structure and ground state.", "The gap of a halide in r²SCAN+rVV10 is typically 25 to 35% too narrow, by our tests."], "caution": "Some of these results are doubtful; see the notes after them.", "values": {"filled_shells": {"Cs 5p": {"electrons_per_atom": 6.0, "centre_eV": -6.12, "lower_mark_eV": -6.3, "upper_mark_eV": -5.6}, "Hg 5d": {"electrons_per_atom": 10.0, "centre_eV": -5.15, "lower_mark_eV": -5.5, "upper_mark_eV": -3.2}, "Cl 3p": {"electrons_per_atom": 5.7, "centre_eV": -1.13, "lower_mark_eV": -3.1, "upper_mark_eV": -0.4}}, "shares_within_0.3_eV_of_the_valence_band_top_percent": {"Cl 3p": 91, "Hg 5d": 7, "the rest": 1}, "shares_within_0.3_eV_of_the_conduction_band_bottom_percent": {"Cl 3p": 30, "Hg 5d": 1, "the rest": 69}, "shares_of_the_highest_filled_state_percent": {"Cl 3p": 93, "Hg 5d": 6, "the rest": 1}, "shares_of_the_lowest_empty_state_percent": {"Cl 3p": 27, "Hg 5d": 1, "the rest": 72}}, "structure": {"cell": {"a": 6.581, "b": 7.22, "c": 9.283, "beta": 105.16}, "sites": [["Cs", "2e", 0.2262, 0.25, 0.0526], ["Na", "2e", 0.1363, 0.25, 0.5081], ["Hg", "2e", 0.7337, 0.25, 0.6737], ["Cl", "2e", 0.5041, 0.25, 0.4234], ["Cl", "2e", 0.6673, 0.25, 0.9213], ["Cl", "4f", 0.0332, 0.003, 0.7089]], "relaxed_in": "r²SCAN+rVV10", "starting_structure": "a calculated one from the Alexandria database"}, "ground_state": {"method": "r²SCAN+rVV10", "program": "our DFT code", "energy_above_hull_meV_per_atom": 64, "magnetic_order": "none"}, "notes_on_the_results": {"notes": ["The highest energy at which Cs 5p holds most of the states is −5.94 eV, and the next band begins 0.35 eV above that.", "The rest of the states lies in shells that aren't named, such as most elements' outer s, or in no orbital, as between the atoms. At the conduction-band bottom it is so large that the named shells are a poor description. Most metals' empty p shells aren't projected on, so their neighbours' counts and shares take in part of that weight."]}, "run_times": {"this_property": ["Our DFT code, r²SCAN+rVV10 single point with density of states (14 atoms, 48 k-points, 504-point k-mesh for the density of states): 43 s on 16 vCPUs (Intel Xeon)."]}}